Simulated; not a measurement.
{"formula": "Co4SnSb12", "space_group": "Im-3", "property": "Bader charges", "method": {"name": "r²SCAN, with Bader's analysis of the density", "program": "our DFT code", "known_error": "In our tests on over 100 crystals, our DFT code's and VASP's mean charges of an element differed by 0.01 e in the median, and by about 0.3 e at most, in perchlorates, where our DFT code's match a calculation with all the electrons."}, "notes": ["A Bader charge is not an oxidation state: in a salt it's usually smaller, and in an alloy it also counts how the atoms share the space.", "Our own script averages the atoms' charges, and gives any maximum of the density on a bond between two like atoms of a non-metal or metalloid to those atoms.", "Electrons between the atoms, as in an electride, count as an atom's unless the density has a maximum there.", "The values leave out spin–orbit coupling.", "The remaining notes are on the crystal's structure and ground state.", "r²SCAN puts the magnetic metals Cr, Fe and Co too low in energy beside many of their compounds, so one that has been made can seem unstable, most of all where that element is among its competing phases. r²SCAN puts grey tin, the reference for Sn, about 0.1 eV per atom too far below white tin, the metal (against the real difference in Mehl et al., arXiv:2010.07168). So a metal's formation energy can be about 0.1 eV too high for each Sn atom, as our fit to measured intermetallics also finds, with a wide scatter. That changes its energy above the hull only where elemental Sn is a competing phase."], "values": {"mean_charges_e": {"Co": -0.2, "Sn": 0.35, "Sb": 0.04}, "mean_basin_volumes_Å3": {"Co": 13.5, "Sn": 24.4, "Sb": 25.3}}, "structure": {"cell": {"a": 9.137}, "sites": [["Co", "8c", 0.25, 0.25, 0.25], ["Sn", "2a", 0, 0, 0], ["Sb", "24g", 0, 0.1583, 0.3324]], "relaxed_in": "r²SCAN", "starting_structure": "a calculated one from the Materials Project"}, "ground_state": {"method": "r²SCAN", "program": "our DFT code", "energy_above_hull_meV_per_atom": 86, "magnetic_order": "none"}, "run_times": {"this_property": ["Our DFT code, r²SCAN single point with Bader charges (17 atoms, 256 k-points): 46 s on 4 vCPUs (Intel Xeon)."]}}